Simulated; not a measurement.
{"formula": "NaLi5Sn4", "space_group": "R3m", "property": "Seebeck coefficient against doping and temperature", "of": {"carriers": "holes"}, "method": {"name": "Boltzmann equation at a constant relaxation time, on HSE06's bands with spin–orbit coupling, as our own script fitted them to its levels and r²SCAN's", "program": "The DFT code and BoltzTraP2 26.3.1", "known_error": "In our tests on five undoped semimetals at 300 K, it had the wrong sign in two, and missed the measured coefficients by 8 to 79 μV/K, while it gave another, Fe₂VAl, a false gap of about 1 eV. In later tests with the DFT code on ScAs and WSi₂, whose bands overlap by over 1 eV, it had the right signs, and missed their small coefficients by up to 7 μV/K. Our only test on a doped crystal whose bands overlap by over 0.1 eV in r²SCAN was Cu₃SbSe₄, which is really a semiconductor, and there it missed measured coefficients by up to 370 μV/K. Our checks add no k-points between the lines that a note describes, so a value can occasionally be off by several times what they show, above all where many bands cross near an edge, as in a supercell."}, "notes": ["Each mass is that of one parabolic band with as many holes and the same conductivity or Seebeck coefficient. Those are of the holes alone, and count the undoped crystal's own among them.", "The values without an axis are for grains of all orientations side by side.", "While one sign of carrier conducts, the coefficient depends on how the relaxation time changes with energy, and not on its length. The second set of values has scattering in proportion to the density of states, which in doped crystals missed measurements by more, nearly always falling short, and sometimes had the wrong sign. Among undoped semimetals it had the measured sign in CoSi, NbP, NbAs, TaAs and ScAs, but on r²SCAN's bands not in Fe₂VAl.", "Doping only moves the Fermi level in the static crystal's bands, which is crude at 10²¹ per cm³. Phonon drag and polarons are left out, and whether the crystal can be so doped or so heated isn't calculated."], "caution": "Some of these results are doubtful; see the notes after them.", "values": {"net_doping_per_cm3": [1e+18, 1e+19, 1e+20, 1e+21], "seebeck_coefficient_microvolt_per_K": {"300 K": [-9, -9, -9, -8], "600 K": [-16, -16, -16, -13], "900 K": [-20, -20, -20, -16]}, "seebeck_coefficient_with_scattering_by_density_of_states_microvolt_per_K": {"300 K": [-2, -2, -3, -9], "600 K": [-11, -11, -11, -15], "900 K": [-21, -21, -21, -23]}, "seebeck_coefficient_by_axis_microvolt_per_K": {"a": {"300 K": [-11, -11, -11, -9], "600 K": [-21, -21, -20, -16], "900 K": [-28, -28, -27, -20]}, "c": {"300 K": [-5, -5, -6, -5], "600 K": [-3, -3, -4, -6], "900 K": [2, 2, 1, -3]}}, "conductivity_over_relaxation_time_1e18_per_ohm_m_s": {"300 K": [170, 170, 170, 150], "600 K": [170, 170, 170, 150], "900 K": [170, 170, 170, 160]}, "conductivity_over_relaxation_time_by_axis_1e18_per_ohm_m_s": {"a": {"300 K": [190, 190, 180, 160], "600 K": [190, 190, 180, 160], "900 K": [190, 190, 190, 170]}, "c": {"300 K": [140, 140, 140, 130], "600 K": [140, 140, 140, 130], "900 K": [130, 130, 130, 130]}}, "undoped_seebeck_coefficient_microvolt_per_K": {"300 K": -9, "600 K": -16, "900 K": -20}, "undoped_seebeck_coefficient_with_scattering_by_density_of_states_microvolt_per_K": {"300 K": -2, "600 K": -11, "900 K": -21}, "undoped_seebeck_coefficient_by_axis_microvolt_per_K": {"a": {"300 K": -11, "600 K": -21, "900 K": -28}, "c": {"300 K": -5, "600 K": -3, "900 K": 2}}, "undoped_conductivity_over_relaxation_time_1e18_per_ohm_m_s": {"300 K": 170, "600 K": 170, "900 K": 170}, "undoped_conductivity_over_relaxation_time_by_axis_1e18_per_ohm_m_s": {"a": {"300 K": 190, "600 K": 190, "900 K": 190}, "c": {"300 K": 140, "600 K": 140, "900 K": 130}}, "undoped_carriers_of_each_sign_per_cm3": {"300 K": 1.2e+21, "600 K": 1.3e+21, "900 K": 1.3e+21}, "fermi_level_below_the_valence_band_top_eV": {"300 K": [0.83, 0.83, 0.84, 0.94], "600 K": [0.83, 0.83, 0.84, 0.94], "900 K": [0.83, 0.83, 0.84, 0.93]}, "conductivity_mass_in_electron_masses": {"300 K": [0.68, 0.68, 0.69, 0.78], "600 K": [0.68, 0.68, 0.69, 0.77], "900 K": [0.69, 0.69, 0.7, 0.77]}, "seebeck_mass_in_electron_masses": {"300 K": [0.6, 0.6, 0.62, 0.93], "600 K": [0.7, 0.7, 0.72, 0.93], "900 K": [0.78, 0.78, 0.79, 0.96]}, "overlap_of_these_bands_eV": 1.32}, "structure": {"cell": {"a": 4.955, "c": 31.44}, "sites": [["Na", "3a", 0, 0, 0], ["Li", "3a", 0, 0, 0.1024], ["Li", "3a", 0, 0, 0.3813], ["Li", "3a", 0, 0, 0.4686], ["Li", "3a", 0, 0, 0.5752], ["Li", "3a", 0, 0, 0.6584], ["Sn", "3a", 0, 0, 0.2018], ["Sn", "3a", 0, 0, 0.2908], ["Sn", "3a", 0, 0, 0.7462], ["Sn", "3a", 0, 0, 0.8378]], "relaxed_in": "r²SCAN", "starting_structure": "a calculated one from the Materials Project"}, "ground_state": {"method": "r²SCAN", "program": "dft", "energy_above_hull_meV_per_atom": 98, "magnetic_order": "none"}, "notes_on_the_results": {"notes": ["The bands are r²SCAN's, corrected by a fit to HSE06's own levels at 41 k-points. Near the edges the fit misses a point that is left out of it by about 5 meV, on average.", "The bands have an overlap of 1.32 eV. A narrow gap or an overlap can change much with the method, and these results with it. HSE06 was made self-consistent on a thin k-mesh, which can widen a narrow gap by about 0.05 eV.", "Within 0.3 eV of their top, the valence bands have maxima at the zone-boundary point k = (0, 0, 1.5) (one valley). Here k is in the reciprocal axes of the conventional cell. Valleys with a barrier of under 15 meV between them count as one. Where two bands cross, the interpolation can make the crossing look like a valley.", "The sums count the calculated bands' states within 1.2 eV of the band edges, with BoltzTraP2's limit on the Fermi function's argument (fd._FD_XMAX) set to 60. For the second set, our script finds the mean squared velocity at each energy in bins of 0.005 meV, on up to eight randomly shifted k-meshes.", "BoltzTraP2 interpolated the bands from 3,722 k-points that symmetry leaves distinct, and misses further points in and around the overlap by about 1 meV. The crystal's lattice planes lie up to 10.5 Å apart, so each k-point near a band edge was put on a line of 16 across the zone, at right angles to those planes. As a check, the sums were repeated with lines of half as many, and with a Fourier series that is smoother from one line to the next, and on a coarser mesh of the interpolated bands, each time with other random shifts. That changes the given tables of Seebeck coefficients and conductivities by 2% or less, with a coefficient's size taken as at least 86 μV/K and at most 500.", "If the real crystal has a gap, even HSE06 may leave it too narrow or closed, since the structure was relaxed without one, which can move the bonds that set it.", "The undoped crystal's own electrons and holes change the coefficient by 10 μV/K or more up to 10²¹ per cm³ at 300 K, up to 10²¹ at 600 K and up to 10²¹ at 900 K, and the second set's often at heavier doping and lower temperature too. Those values, of which some even have their sign reversed, hang on the overlap, and on giving electrons and holes the same relaxation time.", "The undoped values hang on the overlap, and the coefficient above all on the assumption that electrons and holes have the same relaxation time.", "No doping that was calculated gives the coefficient the carriers' own sign, so they have no power factor."]}, "run_times": {"this_property": ["r²SCAN+SOC single point with band energies, 10 runs (10 atoms, 338 k-points): from 16 s (bands at 41 k-points) to 69 s (bands at 136 k-points) on 16 vCPUs, summing to 6.9 min.", "Gaussian-process model of a hybrid's correction to the bands, 3 runs: 1 to 2 s each on 4 vCPUs (AMD EPYC), summing to 5 s.", "HSE06+SOC single point with band energies, 2 runs (10 atoms, 25 k-points, light settings): 4.7 min (bands at 16 k-points) and 5.5 min (bands at 20 k-points) on 16 vCPUs (Intel Xeon).", "r²SCAN+SOC single point with band energies, 18 runs (10 atoms, 338 k-points): from 63 s (bands at 165 k-points) to 4.6 min (bands at 166 k-points) on 16 vCPUs (Intel Xeon), summing to 43 min.", "BoltzTraP2, band interpolation and Boltzmann transport, 2 runs (10 atoms, 20 bands, 3,722 irreducible k-points): 3.0 min each on 16 vCPUs (AMD EPYC).", "BoltzTraP2, band interpolation and Boltzmann transport, 2 runs (10 atoms, 20 bands): 1.8 min (3,722 irreducible k-points) and 3.2 min (2,452 irreducible k-points) on 4 vCPUs (AMD EPYC).", "BoltzTraP2, band interpolation and search for valleys (10 atoms, 20 bands, 746 irreducible k-points): 17 s on 4 vCPUs (Intel Xeon).", "Together these used 18 vCPU-hours."]}}